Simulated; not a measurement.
{"formula": "YSc2", "space_group": "R-3m", "property": "altermagnetism and spin splitting", "method": {"name": "r²SCAN", "program": "dft", "known_error": "Its classing of a given order agreed with a second analysis for all 137 antiferromagnets in our tests, so it is as sure as the calculated order and structure."}, "notes": ["In the calculated order, spins are opposed in all of the Sc–Sc pairs at 3.28 Å and in none at 3.41 Å. The real crystal's pattern can be another.", "The remaining notes are on the crystal's structure and ground state.", "r²SCAN can give a metal moments that are too large, or that the real one lacks, and can choose the wrong order."], "values": {"is_altermagnet": false, "largest_spin_moment_within_a_sphere_μB": 0.38}, "structure": {"cell": {"a": 3.406, "c": 24.692}, "sites": [["Y", "3a", 0, 0, 0], ["Sc", "6c", 0, 0, 0.2197]], "relaxed_in": "r²SCAN", "starting_structure": "a calculated one, made by putting other elements into a structure from the Materials Project or the Crystallography Open Database and relaxing it with the learned potential PET-OMat"}, "ground_state": {"method": "r²SCAN", "program": "dft", "energy_above_hull_meV_per_atom": 59, "magnetic_order": "antiferromagnetic"}, "notes_on_the_results": {"notes": ["It isn't an altermagnet, since an inversion takes one spin's atoms to the other's, which makes the two spins' bands the same at every k-point. None of the orders that were searched is one.", "The remaining notes are on the crystal's structure and ground state.", "Another structure of this formula, one from Alexandria in space group C2/m, lies 20 meV per atom below the crystal."]}}